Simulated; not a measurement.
{"formula": "Cs2InPu3O12", "space_group": "C2/m", "property": "electric field gradients and quadrupole couplings", "method": {"name": "r²SCAN+U (U = 1 eV on Pu)", "program": "dft", "known_error": "In our tests on 74 crystals, none a known magnet or with a U, 83 quadrupole couplings lay typically 10% from the measured ones, but small ones can be far off, and in four salts with nearly degenerate d orbitals Fe's Mössbauer splittings were mostly 1.6 to 3 times too large."}, "notes": ["The gradients are for atoms at rest. Vzz is the tensor's principal value of largest size. A coupling is the size of eQVzz/h, for the isotope's tabulated quadrupole moment Q (Stone, IAEA, INDC(NDS)-0833, 2021). A site's number counts its element's sites in the structure's order.", "Spin–orbit coupling is left out, which can move the gradients at and beside In and Pu. In our tests it moved some heavy elements' by next to nothing, and Bi's in Bi₂Se₃ by over half.", "The gradients are those of the magnetic state, whose order, uneven filling of the orbitals or slight distortion can give a site a gradient or an asymmetry that the structure's symmetry forbids. Where it makes a site's atoms differ, the largest is given. An NQR line leaves out the hyperfine field of that order, which would split it.", "The remaining notes are on the crystal's structure and ground state.", "With spin–orbit coupling a gap in r²SCAN+U is usually too narrow, so it needn't be nearer the real one than the gap without.", "r²SCAN+U can choose the wrong magnetic order, or give one to a crystal that really has none.", "With a U, an order of the f orbitals can distort a crystal far more than it really does."], "caution": "Some of these results are doubtful; see the notes after them.", "structure": {"cell": {"a": 12.943, "b": 7.98, "c": 7.528, "beta": 122.17}, "sites": [["Cs", "4i", 0.3834, 0, 0.6429], ["In", "2a", 0, 0, 0], ["Pu", "2c", 0, 0, 0.5], ["Pu", "4e", 0.25, 0.25, 0], ["O", "4i", 0.0699, 0, 0.3359], ["O", "4i", 0.3107, 0, 0.0491], ["O", "8j", 0.1285, 0.194, 0.0662], ["O", "8j", 0.1324, 0.2059, 0.7039]], "relaxed_in": "r²SCAN+U (U = 1 eV on Pu)", "starting_structure": "a calculated one from the Alexandria database"}, "values": {"sites": {"Cs": {"Vzz_1e21_V_per_m2": 0.43, "asymmetry": 0.76, "isotope": "133Cs", "quadrupole_coupling_size_MHz": 0.036, "highest_NQR_line_MHz": 0.007}, "In": {"Vzz_1e21_V_per_m2": 6.04, "asymmetry": 0.23, "Vzz_axis": "towards a neighbouring O", "isotope": "115In", "quadrupole_coupling_size_MHz": 113, "highest_NQR_line_MHz": 18.7}, "Pu1": {"Vzz_1e21_V_per_m2": null}, "Pu2": {"Vzz_1e21_V_per_m2": null}, "O1": {"Vzz_1e21_V_per_m2": 5.48, "asymmetry": 0.31, "isotope": "17O", "quadrupole_coupling_size_MHz": 3.39, "highest_NQR_line_MHz": 0.999}, "O2": {"Vzz_1e21_V_per_m2": 5.01, "asymmetry": 0.28, "isotope": "17O", "quadrupole_coupling_size_MHz": 3.1, "highest_NQR_line_MHz": 0.916}, "O3": {"Vzz_1e21_V_per_m2": 7.23, "asymmetry": 0.4, "isotope": "17O", "quadrupole_coupling_size_MHz": 4.47, "highest_NQR_line_MHz": 1.3}, "O4": {"Vzz_1e21_V_per_m2": 5.64, "asymmetry": 0.48, "isotope": "17O", "quadrupole_coupling_size_MHz": 3.49, "highest_NQR_line_MHz": 1.0}}}, "ground_state": {"method": "r²SCAN+U", "program": "dft", "energy_above_hull_meV_per_atom": 68, "magnetic_order": "antiferromagnetic"}, "notes_on_the_results": {"notes": ["In 10²¹ V/m², Vzz comes out as +56.0 (asymmetry 0.09) at Pu1 and −38.2 (asymmetry 0.23) at Pu2. That isn't given as a value, since the f shell may be partly filled, and this calculation can't be relied on for which of its orbitals are filled.", "By Löwdin's projections, In's p orbital along the axis of Vzz holds 0.37 electrons, and the two across it 0.38 each on average. These counts move charge from anions to cations, so they compare only between sites with like neighbours, and to about 0.03 electron. In our tests an imbalance of under 0.2 electron followed the gradient poorly.", "The remaining notes are on the crystal's structure and ground state.", "The crystal's relaxation began in space group R-3m with 18 atoms in the primitive cell, and didn't keep that symmetry.", "The ground state's moments on plutonium are the spins alone, without the orbital moments that spin–orbit coupling brings. The real moments on plutonium, and their order, may be quite different, or they may vanish.", "The electrons with a U may settle in several states, and this is the lowest that a search found in this cell.", "The ground state's band edges weren't searched for again with spin–orbit coupling, so its gap with that may be too wide."]}, "run_times": {"this_property": ["r²SCAN+U single point with electric field gradients (36 atoms, 64 k-points, spin-polarised): 2.6 min on 16 vCPUs (Intel Xeon).", "r²SCAN+U single point (36 atoms, 64 k-points, spin-polarised): 4.4 min on 16 vCPUs (Intel Xeon).", "Together these used 1.9 vCPU-hours."]}}